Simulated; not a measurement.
{"formula": "Ni2SiO4", "space_group": "Fd-3m", "property": "a calculation that gave no result", "of": {"calculation": "a search for hops corrected by DFT", "settings": {"ion": "Ni", "by": "interstitial", "directions": 1}}, "method": {"name": "a search for hops corrected by DFT, for the crystal as relaxed in r²SCAN+U (U = 2.4 eV on Ni)", "program": "UPET 0.3.1, and the DFT code"}, "notes": ["The remaining notes are on the crystal's structure and ground state.", "The measured crystal that matches it was made under high pressure, and may be only metastable at normal pressure.", "In our tests on oxides of divalent Mn or Ni, the gap in r²SCAN with a U was mostly too narrow, by up to 1.8 eV.", "r²SCAN+U can choose the wrong magnetic order, or give one to a crystal that really has none."], "structure": {"origin_choice": 2, "cell": {"a": 8.057}, "sites": [["Ni", "16c", 0, 0, 0], ["Si", "8b", 0.375, 0.375, 0.375], ["O", "32e", 0.2563, 0.2563, 0.2563]], "relaxed_in": "r²SCAN+U (U = 2.4 eV on Ni)", "starting_structure": "a measured one from the Crystallography Open Database"}, "ground_state": {"method": "r²SCAN+U", "program": "dft", "energy_above_hull_meV_per_atom": 0, "magnetic_order": "antiferromagnetic"}, "notes_on_the_results": {"notes": ["No barrier is given for interstitial Ni, since DFT didn't settle the saddle in 10 steps from the learned potential's structure. The search ran in the learned potential PET-OMat, in a supercell of 56 atoms that repeats every 8.1 Å, with the crystal's lattice held. The interstitial is made by adding Ni²⁺, against a uniform background charge. As the potential relaxes it in this supercell, without DFT, the interstitial can rest in several forms. Form A is at (0.09, 0.41, 0.00), with 2 O at 1.82 Å, 2 more O at 2.19 to 2.23 Å and 2 Si at 2.26 Å. Form B, which is 0.25 eV higher, is a pair of Ni atoms 2.16 Å apart that share one Ni site. In r²SCAN+U, form B is the lowest, and form A is 0.06 eV higher. Energies are counted from the interstitial's lowest form, and the potential's values, in the same supercell, are in brackets. Those values, all of the potential's other figures below and the lengths of the hops come from structures that the potential relaxed and DFT didn't. The potential's figures are counted from its own lowest form, which it puts 0.25 eV below the one that is lowest in r²SCAN+U. The interstitial's hops calculated in r²SCAN+U are one from form A to form A, of 0.99 Å along ⟨110⟩, with its saddle at 0.17 eV (0.14); one from form B to form A, in which 2 atoms move together, by 1.07 and 1.03 Å, at 2.21 eV (0.33). DFT's steps broke off before they had settled the saddle at 0.17 eV and the saddle at 2.21 eV, so each of those energies is only the last step's, and is no result. The potential's own energies, on structures that it relaxed and DFT didn't, give 0.33 eV in this supercell. DFT has no energy for the saddle that limits the path, so none of its figures counts as a value. For such a defect a potential can be much farther from DFT than for a simple ion in a salt. In the supercell the potential has 0.33 eV for the saddle that limits its own easiest path, and on the same structures, with no atom moved, a second potential, MACE-MPA-0, has 0.00 eV."]}, "run_times": {"this_calculation": ["The learned potential PET-OMat, relaxations and nudged elastic bands for an interstitial's hops, then single points of the smaller cell in MACE-MPA-0 (57 atoms, at least 4 paths, minima and saddles relaxed again with 225 atoms): 7.1 min on 16 vCPUs (AMD EPYC).", "The learned potential PET-OMat, finite-difference Hessian to precondition DFT's steps, 4 runs (57 atoms): 42 to 46 s each on 4 vCPUs (AMD EPYC), summing to 3.0 min.", "r²SCAN+U single point, 34 runs (57 atoms, 1 k-point, spin-polarised, charged cell): 17 to 47 s each on 4 vCPUs (AMD EPYC), summing to 17 min.", "Together these used 3.2 vCPU-hours."]}}